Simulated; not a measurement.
{"formula": "HgTe", "space_group": "Fm-3m", "property": "Bader charges", "method": {"name": "r²SCAN+rVV10, with Bader's analysis of the density", "program": "our DFT code", "known_error": "In our tests on over 100 crystals, our DFT code's and VASP's mean charges of an element differed by 0.01 e in the median, and by about 0.3 e at most, in perchlorates, where our DFT code's match a calculation with all the electrons."}, "notes": ["A Bader charge is not an oxidation state: in a salt it's usually smaller, and in an alloy it also counts how the atoms share the space.", "Our own script averages the atoms' charges, and gives any maximum of the density on a bond between two like atoms of a non-metal or metalloid to those atoms.", "Electrons between the atoms, as in an electride, count as an atom's unless the density has a maximum there.", "The values leave out spin–orbit coupling.", "The remaining notes are on the crystal's structure and ground state.", "A real form can lie above another if it is made at high pressure or temperature. DFT can also misrank two forms, as r²SCAN puts rutile above anatase, and hcp Co above bcc."], "caution": "The crystal's structure or ground state is in some doubt; see the notes after the results.", "structure": {"cell": {"a": 6.045}, "sites": [["Hg", "4a", 0, 0, 0], ["Te", "4b", 0.5, 0.5, 0.5]], "relaxed_in": "r²SCAN+rVV10", "starting_structure": "a calculated one from the Materials Project"}, "values": {"mean_charges_e": {"Hg": 0.15, "Te": -0.15}, "mean_basin_volumes_Å3": {"Hg": 24.3, "Te": 30.9}}, "ground_state": {"method": "r²SCAN+rVV10", "program": "our DFT code", "energy_above_hull_meV_per_atom": 94, "magnetic_order": "none"}, "notes_on_the_results": {"notes": ["The remaining notes are on the crystal's structure and ground state.", "The crystal's relaxation moved far from the starting structure.", "The crystal's relaxation began in space group Cmcm with 4 atoms in the primitive cell, and ended within 0.03 Å of the higher symmetry of space group Fm-3m.", "The crystal lies 94 meV per atom above another structure of this formula, a measured one (COD 1537778) in space group F-43m."]}, "run_times": {"this_property": ["Our DFT code, r²SCAN+rVV10 single point with Bader charges (2 atoms, 16×16×16 k-mesh): 5 s on 4 vCPUs (AMD EPYC)."]}}